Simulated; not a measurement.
{"formula": "Ag3SF", "space_group": "P2_1/c", "property": "effective masses", "method": {"name": "r²SCAN without spin–orbit coupling or phonons, as the bare bands' conductivity masses, averaged over each edge's carriers at 300 K", "program": "The DFT code and BoltzTraP2 26.3.1"}, "notes": ["A carrier's mass is the harmonic mean over directions.", "The distance to the next band is the least at one k-point, among the states within 0.1 eV of the edge.", "The remaining notes are on the crystal's structure and ground state.", "r²SCAN puts Cu's and Ag's filled d levels too high, so such a compound's gap is typically 0.6 to 1.1 eV too narrow, and can close."], "caution": "Some of these results are doubtful; see the notes after them.", "structure": {"cell": {"a": 6.659, "b": 6.384, "c": 9.204, "beta": 117.82}, "sites": [["Ag", "4e", 0.0272, 0.1049, 0.2517], ["Ag", "4e", 0.3019, 0.1903, 0.0632], ["Ag", "4e", 0.3685, 0.6224, 0.0403], ["S", "4e", 0.3024, 0.1127, 0.7952], ["F", "4e", 0.151, 0.6523, 0.5854]], "relaxed_in": "r²SCAN", "starting_structure": "a calculated one from the Alexandria database"}, "values": {"electron_mass_mₑ": 0.68, "electron_masses_by_direction_mₑ": {"at 4° from c": 0.46, "along b": 0.77, "at 4° from the normal to the bc plane": 1.1}, "electron_density_of_states_mass_mₑ": 0.72, "effective_density_of_conduction_states_at_300_K_per_cm3": 1.5e+19, "conduction_bottom_at": "Γ", "distance_to_the_next_conduction_band_eV": 1.08, "hole_mass_mₑ": 1.0, "hole_masses_by_direction_mₑ": {"at 9° from the normal to the ab plane": 0.56, "along b": 1.3, "at 9° from a": 2.8}, "hole_density_of_states_mass_mₑ": 1.3, "effective_density_of_valence_states_at_300_K_per_cm3": 3.6e+19, "valence_top_at": "Γ", "distance_to_the_next_valence_band_eV": 0.22}, "ground_state": {"method": "r²SCAN", "program": "dft", "energy_above_hull_meV_per_atom": 7, "magnetic_order": "none"}, "notes_on_the_results": {"notes": ["The gap of these bands, 0.41 eV, is well under HSE06's with spin–orbit coupling, 0.93, so their edges may be other states than the real ones, or have other shapes."], "on_the_method": {"known_error": "These bands' gap is far from HSE06's, which our tests don't cover, and a light band's mass can then be off by a factor of two or more."}}, "run_times": {"this_property": ["r²SCAN single point with band energies, 5 runs (20 atoms, 72 k-points): from 17 s (bands at 53 k-points) to 36 s (bands at 320 k-points) on 16 vCPUs (AMD EPYC), summing to 2.2 min.", "BoltzTraP2, band interpolation and Boltzmann transport (20 atoms, 3 bands, 465 irreducible k-points): 4 s on 4 vCPUs (Intel Xeon).", "Together these used 35 vCPU-minutes."]}}